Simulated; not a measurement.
{"formula": "K2CuP3S9", "space_group": "P2_1/c", "property": "Bader charges", "method": {"name": "r²SCAN+rVV10, with Bader's analysis of the density", "program": "our DFT code", "known_error": "In our tests on over 100 crystals, our DFT code's and VASP's mean charges of an element differed by 0.01 e in the median, and by about 0.3 e at most, in perchlorates, where our DFT code's match a calculation with all the electrons."}, "notes": ["Sites are numbered by element in the order of the structure's list, and are given only where an element's atoms differ by 0.05 e or more.", "A Bader charge is not an oxidation state: in a salt it's usually smaller, and in an alloy it also counts how the atoms share the space.", "Our own script averages the atoms' charges, and gives any maximum of the density on a bond between two like atoms of a non-metal or metalloid to those atoms.", "The remaining notes are on the crystal's structure and ground state.", "r²SCAN+rVV10 puts Cu's and Ag's filled d levels too high, so such a compound's gap is typically 0.6 to 1.1 eV too narrow, and can close."], "structure": {"cell": {"a": 6.804, "b": 23.355, "c": 10.649, "beta": 118.96}, "sites": [["K", "4e", -0.0048, 0.0459, 0.2375], ["K", "4e", 0.3064, 0.6946, 0.1284], ["Cu", "4e", 0.2449, 0.607, 0.8121], ["P", "4e", 0.0888, 0.2232, 0.7819], ["P", "4e", 0.2176, 0.0974, 0.6577], ["P", "4e", 0.2448, 0.0999, 0.9938], ["S", "4e", 0.0706, 0.5739, 0.5824], ["S", "4e", 0.0996, 0.57, 0.9486], ["S", "4e", 0.1663, 0.1951, 0.3037], ["S", "4e", 0.2375, 0.7045, 0.8079], ["S", "4e", 0.2412, 0.1884, 0.6641], ["S", "4e", 0.2831, 0.19, 0.9926], ["S", "4e", 0.3938, 0.0666, 0.8723], ["S", "4e", 0.4016, 0.0715, 0.5687], ["S", "4e", 0.4593, 0.0777, 0.193]], "relaxed_in": "r²SCAN+rVV10", "starting_structure": "a calculated one from the Materials Project"}, "values": {"mean_charges_e": {"K": 0.86, "Cu": 0.53, "P": 1.66, "S": -0.8}, "charges_of_unlike_sites_e": {"P1": 1.7, "P2": 1.57, "P3": 1.7, "S1": -0.88, "S2": -0.86, "S3": -0.98, "S4": -0.88, "S5": -0.6, "S6": -0.61, "S7": -0.6, "S8": -0.83, "S9": -0.96}, "mean_basin_volumes_Å3": {"K": 22.4, "Cu": 13.6, "P": 10.2, "S": 30.3}}, "ground_state": {"method": "r²SCAN+rVV10", "program": "our DFT code", "energy_above_hull_meV_per_atom": 0, "magnetic_order": "none"}, "notes_on_the_results": {"notes": ["The basins leave out 2% of the cell, where the density is under 0.001 electrons per bohr³."]}, "run_times": {"this_property": ["Our DFT code, r²SCAN+rVV10 single point with Bader charges (60 atoms, 30 k-points): 93 s on 16 vCPUs (AMD EPYC)."]}}